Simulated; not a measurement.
{"formula": "CsLiSO3·2H2O", "space_group": "Cm", "property": "infrared spectrum", "method": {"name": "r²SCAN, from the harmonic vibrations at Γ and the Born charges", "program": "dft", "known_error": "In our tests of r²SCAN on 200 measured infrared and Raman lines of 41 crystals, half of the frequencies were within 1.6% and nine in ten within 7%, soft ones worst, but no intensity was compared with a measurement."}, "notes": ["By symmetry, the optical modes are 20A′ + 13A″, seen in both Raman and infrared spectra.", "Only a few kinds of bond are examined in naming a mode's motion, so it may also stretch others.", "The lines are at their harmonic, transverse frequencies. Stability away from Γ wasn't calculated. Intensities are areas, averaged over directions and for a mole of the formula as it's written. A relative one has the largest as 100. Brackets give the direction of the field that is absorbed. Only the main shares of the kinetic energy are given.", "Harmonic stretches of bonds to H lie several per cent above the real ones.", "The remaining notes are on the crystal's structure and ground state.", "The gap in r²SCAN is typically 20 to 30% too narrow, by our tests."], "structure": {"cell": {"a": 11.914, "b": 5.655, "c": 4.766, "beta": 108.67}, "sites": [["Cs", "2a", 0, 0, 0], ["Li", "2a", 0.3216, 0, 0.3788], ["H", "2a", 0.5413, 0, 0.4515], ["H", "2a", 0.5417, 0, 0.7859], ["H", "4b", 0.2363, 0.1347, 0.7816], ["S", "2a", 0.7405, 0, 0.2804], ["O", "2a", 0.2247, 0, 0.6454], ["O", "2a", 0.4903, 0, 0.5781], ["O", "2a", 0.6044, 0, 0.1691], ["O", "4b", 0.2763, 0.2841, 0.1341]], "relaxed_in": "r²SCAN", "starting_structure": "a measured one from the Crystallography Open Database"}, "values": {"infrared_active_lines": 33, "strongest_line_cm-1": 3303, "its_intensity_km_per_mol": 2171, "total_intensity_km_per_mol": 9757, "highest_polar_longitudinal_frequency_cm-1": 3465, "lines": [{"frequency_cm-1": 55, "symmetry": "A′ (⊥ b)", "relative_intensity": 0, "raman_active": true, "kinetic_energy": "Cs 48%, O 34%"}, {"frequency_cm-1": 64, "symmetry": "A″ (∥ b)", "relative_intensity": 0, "raman_active": true, "kinetic_energy": "O 72%"}, {"frequency_cm-1": 77, "symmetry": "A″ (∥ b)", "relative_intensity": 2, "raman_active": true, "kinetic_energy": "O 69%, Cs 27%", "motion": "shifts H₂O groups"}, {"frequency_cm-1": 84, "symmetry": "A′ (⊥ b)", "relative_intensity": 2, "raman_active": true, "kinetic_energy": "O 50%, Cs 41%"}, {"frequency_cm-1": 107, "symmetry": "A′ (⊥ b)", "relative_intensity": 0, "raman_active": true, "kinetic_energy": "O 68%, S 19%"}, {"frequency_cm-1": 139, "symmetry": "A″ (∥ b)", "relative_intensity": 0, "raman_active": true, "kinetic_energy": "O 81%", "motion": "turns SO₃ groups"}, {"frequency_cm-1": 144, "symmetry": "A′ (⊥ b)", "relative_intensity": 0, "raman_active": true, "kinetic_energy": "O 90%", "motion": "shifts H₂O groups"}, {"frequency_cm-1": 202, "symmetry": "A″ (∥ b)", "relative_intensity": 0, "raman_active": true, "kinetic_energy": "O 90%", "motion": "shifts H₂O groups"}, {"frequency_cm-1": 205, "symmetry": "A″ (∥ b)", "relative_intensity": 1, "raman_active": true, "kinetic_energy": "O 85%", "motion": "turns SO₃ groups"}, {"frequency_cm-1": 224, "symmetry": "A′ (⊥ b)", "relative_intensity": 4, "raman_active": true, "kinetic_energy": "O 77%", "motion": "shifts H₂O groups"}, {"frequency_cm-1": 254, "symmetry": "A′ (⊥ b)", "relative_intensity": 3, "raman_active": true, "kinetic_energy": "O 77%", "motion": "shifts H₂O groups"}, {"frequency_cm-1": 272, "symmetry": "A′ (⊥ b)", "relative_intensity": 2, "raman_active": true, "kinetic_energy": "O 72%"}, {"frequency_cm-1": 416, "symmetry": "A″ (∥ b)", "relative_intensity": 12, "raman_active": true, "kinetic_energy": "Li 56%, O 39%"}, {"frequency_cm-1": 424, "symmetry": "A′ (⊥ b)", "relative_intensity": 1, "raman_active": true, "kinetic_energy": "Li 57%, O 37%"}, {"frequency_cm-1": 482, "symmetry": "A″ (∥ b)", "relative_intensity": 1, "raman_active": true, "kinetic_energy": "O 56%, Li 29%", "motion": "bends SO₃ groups"}, {"frequency_cm-1": 488, "symmetry": "A′ (⊥ b)", "relative_intensity": 3, "raman_active": true, "kinetic_energy": "Li 50%, O 45%"}, {"frequency_cm-1": 494, "symmetry": "A′ (⊥ b)", "relative_intensity": 7, "raman_active": true, "kinetic_energy": "O 48%, Li 44%"}, {"frequency_cm-1": 571, "symmetry": "A″ (∥ b)", "relative_intensity": 3, "raman_active": true, "kinetic_energy": "H 92%", "motion": "turns H₂O groups"}, {"frequency_cm-1": 626, "symmetry": "A′ (⊥ b)", "relative_intensity": 3, "raman_active": true, "kinetic_energy": "O 62%, S 27%", "motion": "bends SO₃ groups"}, {"frequency_cm-1": 737, "symmetry": "A″ (∥ b)", "relative_intensity": 1, "raman_active": true, "kinetic_energy": "H 97%", "motion": "turns H₂O groups"}, {"frequency_cm-1": 751, "symmetry": "A′ (⊥ b)", "relative_intensity": 10, "raman_active": true, "kinetic_energy": "H 87%", "motion": "turns H₂O groups"}, {"frequency_cm-1": 783, "symmetry": "A″ (∥ b)", "relative_intensity": 8, "raman_active": true, "kinetic_energy": "H 97%", "motion": "turns H₂O groups"}, {"frequency_cm-1": 839, "symmetry": "A″ (∥ b)", "relative_intensity": 2, "raman_active": true, "kinetic_energy": "H 98%", "motion": "turns H₂O groups"}, {"frequency_cm-1": 840, "symmetry": "A′ (⊥ b)", "relative_intensity": 10, "raman_active": true, "kinetic_energy": "H 92%", "motion": "turns H₂O groups"}, {"frequency_cm-1": 933, "symmetry": "A″ (∥ b)", "relative_intensity": 40, "raman_active": true, "kinetic_energy": "O 57%, S 40%", "motion": "stretches S–O antisymmetrically"}, {"frequency_cm-1": 933, "symmetry": "A′ (⊥ b)", "relative_intensity": 37, "raman_active": true, "kinetic_energy": "O 59%, S 40%", "motion": "stretches S–O antisymmetrically"}, {"frequency_cm-1": 954, "symmetry": "A′ (⊥ b)", "relative_intensity": 10, "raman_active": true, "kinetic_energy": "O 72%, S 27%", "motion": "stretches S–O symmetrically"}, {"frequency_cm-1": 1660, "symmetry": "A′ (⊥ b)", "relative_intensity": 4, "raman_active": true, "kinetic_energy": "H 94%", "motion": "bends H₂O groups"}, {"frequency_cm-1": 1689, "symmetry": "A′ (⊥ b)", "relative_intensity": 13, "raman_active": true, "kinetic_energy": "H 93%", "motion": "bends H₂O groups"}, {"frequency_cm-1": 3303, "symmetry": "A′ (⊥ b)", "relative_intensity": 100, "raman_active": true, "kinetic_energy": "H 92%", "motion": "stretches O–H antisymmetrically"}, {"frequency_cm-1": 3343, "symmetry": "A′ (⊥ b)", "relative_intensity": 52, "raman_active": true, "kinetic_energy": "H 96%", "motion": "stretches O–H symmetrically"}, {"frequency_cm-1": 3424, "symmetry": "A″ (∥ b)", "relative_intensity": 71, "raman_active": true, "kinetic_energy": "H 92%", "motion": "stretches O–H antisymmetrically"}, {"frequency_cm-1": 3435, "symmetry": "A′ (⊥ b)", "relative_intensity": 47, "raman_active": true, "kinetic_energy": "H 96%", "motion": "stretches O–H symmetrically"}]}, "ground_state": {"method": "r²SCAN", "program": "dft", "energy_above_hull_meV_per_atom": 45, "magnetic_order": "none"}, "notes_on_the_results": {"notes": ["The Born charges, as means over directions and each element's atoms, are 1.31 for Cs, 1.06 for Li, 0.62 for H, 2.11 for S and −1.39 for O. A line's dipole needn't follow from the mean Born charges, since their principal values run from 0.19 to 1.35 for H, from 1.02 to 2.66 for S and from −2.60 to −0.86 for O."]}, "run_times": {"this_property": ["r²SCAN DFPT Γ-point phonons, permittivity and Born charges with their ground state (12 atoms, 60 k-points, further k-points of its own for the field's response): 18 s on 16 vCPUs (AMD EPYC)."]}}